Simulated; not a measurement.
{"material": "amorphous Y₀.₈Mg₀.₂O₁.₄ on GaN", "family": "amorphous insulators on GaN and silicon carbide", "design": {"channel": "GaN", "host": "Y", "guest": "Mg", "share": 0.2, "nitrogen": 0}, "what": "one periodic stack of partly crystallised Y₀.₈Mg₀.₂O₁.₄ and GaN(0001), with two interfaces", "formula": "Ga120Mg9Y36H18N120O72", "method": "Quenched from the melt with the learned potential PET-MAD, and partly relaxed in r²SCAN with the channel's inner planes held. The barriers use this stack's line-up, HSE06 edges for the channel, and dielectric-dependent PBE0 edges for the vibrating glass. The channel is two mirrored halves, whose backs are capped with hydrogen and face each other across a gap.", "check_against_measurements": {"summary": "Barriers for holes were compared with 18 photoemission values from three groups, mostly of simple oxides on GaN. A change of insulator within one group's values was 0.63 eV off, against 1.03 eV for predicting no change, but among the metal oxides alone it was hardly better than predicting no change. Barriers for electrons failed the same check (1.6 eV off, no better than no change), and oxynitrides, the interface's own dipole and the other properties are unchecked.", "properties": {"barrier for holes": {"bar": "missed, with an error in a change of 0.63 eV, where 0.5 was allowed and predicting no change gives 1.03", "least_change_taken_as_resolved": "0.65 eV"}}, "failed": {"barrier for electrons": "an error in a change of 1.63 eV, against a bar of 0.50 and 1.60 for predicting no change"}}, "known_limit": "Against 12 measured cases on GaN and SiC, ten of this method's conduction edges were within about 0.8 eV, as often high as low. MgO's was about 3 eV too low, and that of an oxide of Al and Ti 1.5 eV too high. So a change in the barrier for electrons between insulators was no better than predicting none.", "caveats": ["By our own rule, a cell is partly crystallised if its cations' strongest Bragg peak is over half a perfect crystal's. Glassy ones have 0.15 to 0.4 of it, and some lie between.", "The hybrid's gaps of these glasses can miss those of real films by about 2 eV either way. Silica's is 9.9 eV against a measured 8.9 (Afanas'ev and Stesmans, 2000), and MgO's barriers on GaN are 2.3 eV for holes and 0.1 for electrons, against a measured 1.2 and 2.8 (Supardan and colleagues, 2019)."], "quench_ps": 13.8, "partly_crystallised": true, "strongest_bragg_peak_of_the_cations": 0.516, "barriers_ev": {"electrons": 0.508, "holes": 2.151}, "r2scan_gap_at_one_k_point_ev": 1.989, "largest_force_left_ev_angstrom": 0.073, "structure_from_learned_potential": {"lattice_angstrom": [[9.567, 5.524, 0.0], [-9.567, 5.524, 0.0], [0.0, 0.0, 47.928]], "sites_fractional": [["Ga", 0.0004, 0.4991, 0.5866], ["Ga", 0.1693, 0.8346, 0.5864], ["Ga", 0.9933, 0.9848, 0.586], ["Ga", 0.1655, 0.3337, 0.5832], ["Ga", 0.3374, 0.6751, 0.5852], ["Ga", 0.3307, 0.1698, 0.5869], ["Ga", 0.4973, 0.5042, 0.5861], ["Ga", 0.6658, 0.8313, 0.5859], ["Ga", 0.503, 0.0026, 0.586], ["Ga", 0.6601, 0.3337, 0.5846], ["Ga", 0.832, 0.66, 0.5843], ["Ga", 0.8351, 0.1616, 0.5848], ["N", 0.1656, 0.6661, 0.5727], ["N", 0.3347, 0.0035, 0.5729], ["N", 0.1602, 0.1603, 0.5728], ["N", 0.3319, 0.5036, 0.5717], ["N", 0.5037, 0.8379, 0.5714], ["N", 0.495, 0.3354, 0.5721], ["N", 0.6662, 0.6649, 0.5719], ["N", 0.8333, 0.9958, 0.5718], ["N", 0.6695, 0.1688, 0.5726], ["N", 0.8324, 0.494, 0.5715], ["N", 0.0008, 0.8273, 0.5715], ["N", 0.9977, 0.3329, 0.5717], ["Ga", 0.1663, 0.6665, 0.5318], ["Ga", 0.3335, 0.0005, 0.532], ["Ga", 0.1658, 0.165, 0.5317], ["Ga", 0.3339, 0.5011, 0.5312], ["Ga", 0.5009, 0.8342, 0.5312], ["Ga", 0.499, 0.3337, 0.5315], ["Ga", 0.6664, 0.6664, 0.5314], ["Ga", 0.8334, 0.9992, 0.5313], ["Ga", 0.667, 0.1669, 0.5316], ["Ga", 0.8335, 0.4991, 0.5312], ["Ga", 0.0004, 0.8326, 0.5312], ["Ga", 0.9993, 0.3338, 0.5311], ["N", 0.0, 0.5, 0.5179], ["N", 0.1667, 0.8333, 0.5179], ["N", 0.0, 0.0, 0.5179], ["N", 0.1667, 0.3333, 0.5179], ["N", 0.3333, 0.6667, 0.5179], ["N", 0.3333, 0.1667, 0.5179], ["N", 0.5, 0.5, 0.5179], ["N", 0.6667, 0.8333, 0.5179], ["N", 0.5, 0.0, 0.5179], ["N", 0.6667, 0.3333, 0.5179], ["N", 0.8333, 0.6667, 0.5179], ["N", 0.8333, 0.1667, 0.5179], ["Ga", 0.0, 0.5, 0.477], ["Ga", 0.1667, 0.8333, 0.477], ["Ga", 0.0, 0.0, 0.477], ["Ga", 0.1667, 0.3333, 0.477], ["Ga", 0.3333, 0.6667, 0.477], ["Ga", 0.3333, 0.1667, 0.477], ["Ga", 0.5, 0.5, 0.477], ["Ga", 0.6667, 0.8333, 0.477], ["Ga", 0.5, 0.0, 0.477], ["Ga", 0.6667, 0.3333, 0.477], ["Ga", 0.8333, 0.6667, 0.477], ["Ga", 0.8333, 0.1667, 0.477], ["N", 0.1667, 0.6667, 0.4637], ["N", 0.3333, 1.0, 0.4637], ["N", 0.1667, 0.1667, 0.4637], ["N", 0.3333, 0.5, 0.4637], ["N", 0.5, 0.8333, 0.4637], ["N", 0.5, 0.3333, 0.4637], ["N", 0.6667, 0.6667, 0.4637], ["N", 0.8333, 1.0, 0.4637], ["N", 0.6667, 0.1667, 0.4637], ["N", 0.8333, 0.5, 0.4637], ["N", 0.0, 0.8333, 0.4637], ["N", 1.0, 0.3333, 0.4637], ["Ga", 0.1667, 0.6667, 0.4228], ["Ga", 0.3333, 1.0, 0.4228], ["Ga", 0.1667, 0.1667, 0.4228], ["Ga", 0.3333, 0.5, 0.4228], ["Ga", 0.5, 0.8333, 0.4228], ["Ga", 0.5, 0.3333, 0.4228], ["Ga", 0.6667, 0.6667, 0.4228], ["Ga", 0.8333, 1.0, 0.4228], ["Ga", 0.6667, 0.1667, 0.4228], ["Ga", 0.8333, 0.5, 0.4228], ["Ga", 0.0, 0.8333, 0.4228], ["Ga", 1.0, 0.3333, 0.4228], ["N", 0.0, 0.5, 0.4095], ["N", 0.1667, 0.8333, 0.4095], ["N", 0.0, 0.0, 0.4095], ["N", 0.1667, 0.3333, 0.4095], ["N", 0.3333, 0.6667, 0.4095], ["N", 0.3333, 0.1667, 0.4095], ["N", 0.5, 0.5, 0.4095], ["N", 0.6667, 0.8333, 0.4095], ["N", 0.5, 0.0, 0.4095], ["N", 0.6667, 0.3333, 0.4095], ["N", 0.8333, 0.6667, 0.4095], ["N", 0.8333, 0.1667, 0.4095], ["Ga", 0.0, 0.5, 0.3687], ["Ga", 0.1667, 0.8333, 0.3687], ["Ga", 0.0, 0.0, 0.3687], ["Ga", 0.1667, 0.3333, 0.3687], ["Ga", 0.3333, 0.6667, 0.3687], ["Ga", 0.3333, 0.1667, 0.3687], ["Ga", 0.5, 0.5, 0.3687], ["Ga", 0.6667, 0.8333, 0.3687], ["Ga", 0.5, 0.0, 0.3687], ["Ga", 0.6667, 0.3333, 0.3687], ["Ga", 0.8333, 0.6667, 0.3687], ["Ga", 0.8333, 0.1667, 0.3687], ["N", 0.1667, 0.6667, 0.3553], ["N", 0.3333, 1.0, 0.3553], ["N", 0.1667, 0.1667, 0.3553], ["N", 0.3333, 0.5, 0.3553], ["N", 0.5, 0.8333, 0.3553], ["N", 0.5, 0.3333, 0.3553], ["N", 0.6667, 0.6667, 0.3553], ["N", 0.8333, 1.0, 0.3553], ["N", 0.6667, 0.1667, 0.3553], ["N", 0.8333, 0.5, 0.3553], ["N", 0.0, 0.8333, 0.3553], ["N", 1.0, 0.3333, 0.3553], ["H", 0.3333, 1.0, 0.334], ["H", 0.1667, 0.1667, 0.334], ["H", 0.3333, 0.5, 0.334], ["H", 0.5, 0.8333, 0.334], ["H", 0.6667, 0.6667, 0.334], ["H", 0.6667, 0.1667, 0.334], ["H", 0.8333, 0.5, 0.334], ["H", 0.0, 0.8333, 0.334], ["H", 1.0, 0.3333, 0.334], ["Ga", 0.9973, 0.4954, 0.0018], ["Ga", 0.1716, 0.8319, 0.9991], ["Ga", 0.0026, 0.0041, 0.9979], ["Ga", 0.1683, 0.3347, 0.9984], ["Ga", 0.3466, 0.6676, 0.0015], ["Ga", 0.3311, 0.1645, 0.9999], ["Ga", 0.5028, 0.4963, 0.9982], ["Ga", 0.6724, 0.8327, 0.0013], ["Ga", 0.503, 0.9987, 0.9996], ["Ga", 0.6646, 0.3289, 0.0002], ["Ga", 0.8339, 0.6634, 0.9961], ["Ga", 0.8381, 0.1663, 0.9999], ["N", 0.1716, 0.6641, 0.0125], ["N", 0.3352, 0.9984, 0.013], ["N", 0.1662, 0.167, 0.0133], ["N", 0.338, 0.4967, 0.0133], ["N", 0.5065, 0.8361, 0.0145], ["N", 0.4999, 0.3313, 0.0132], ["N", 0.669, 0.6622, 0.0125], ["N", 0.8377, 0.0009, 0.0136], ["N", 0.6702, 0.1656, 0.0133], ["N", 0.8314, 0.4993, 0.0132], ["N", 0.0014, 0.8326, 0.0109], ["N", 0.002, 0.3315, 0.014], ["Ga", 0.1676, 0.6667, 0.0538], ["Ga", 0.3336, 0.9998, 0.0538], ["Ga", 0.1662, 0.1666, 0.0536], ["Ga", 0.334, 0.4987, 0.0538], ["Ga", 0.5011, 0.8343, 0.0546], ["Ga", 0.4999, 0.3334, 0.0538], ["Ga", 0.6671, 0.6652, 0.0534], ["Ga", 0.8345, 0.0005, 0.054], ["Ga", 0.6673, 0.1665, 0.0539], ["Ga", 0.8326, 0.5006, 0.0538], ["Ga", 0.9996, 0.8331, 0.0527], ["Ga", 0.0006, 0.3326, 0.0543], ["N", 0.0, 0.5, 0.0675], ["N", 0.1667, 0.8333, 0.0675], ["N", 0.0, 0.0, 0.0675], ["N", 0.1667, 0.3333, 0.0675], ["N", 0.3333, 0.6667, 0.0675], ["N", 0.3333, 0.1667, 0.0675], ["N", 0.5, 0.5, 0.0675], ["N", 0.6667, 0.8333, 0.0675], ["N", 0.5, 0.0, 0.0675], ["N", 0.6667, 0.3333, 0.0675], ["N", 0.8333, 0.6667, 0.0675], ["N", 0.8333, 0.1667, 0.0675], ["Ga", 0.0, 0.5, 0.1084], ["Ga", 0.1667, 0.8333, 0.1084], ["Ga", 0.0, 0.0, 0.1084], ["Ga", 0.1667, 0.3333, 0.1084], ["Ga", 0.3333, 0.6667, 0.1084], ["Ga", 0.3333, 0.1667, 0.1084], ["Ga", 0.5, 0.5, 0.1084], ["Ga", 0.6667, 0.8333, 0.1084], ["Ga", 0.5, 0.0, 0.1084], ["Ga", 0.6667, 0.3333, 0.1084], ["Ga", 0.8333, 0.6667, 0.1084], ["Ga", 0.8333, 0.1667, 0.1084], ["N", 0.1667, 0.6667, 0.1217], ["N", 0.3333, 1.0, 0.1217], ["N", 0.1667, 0.1667, 0.1217], ["N", 0.3333, 0.5, 0.1217], ["N", 0.5, 0.8333, 0.1217], ["N", 0.5, 0.3333, 0.1217], ["N", 0.6667, 0.6667, 0.1217], ["N", 0.8333, 1.0, 0.1217], ["N", 0.6667, 0.1667, 0.1217], ["N", 0.8333, 0.5, 0.1217], ["N", 0.0, 0.8333, 0.1217], ["N", 1.0, 0.3333, 0.1217], ["Ga", 0.1667, 0.6667, 0.1626], ["Ga", 0.3333, 1.0, 0.1626], ["Ga", 0.1667, 0.1667, 0.1626], ["Ga", 0.3333, 0.5, 0.1626], ["Ga", 0.5, 0.8333, 0.1626], ["Ga", 0.5, 0.3333, 0.1626], ["Ga", 0.6667, 0.6667, 0.1626], ["Ga", 0.8333, 1.0, 0.1626], ["Ga", 0.6667, 0.1667, 0.1626], ["Ga", 0.8333, 0.5, 0.1626], ["Ga", 0.0, 0.8333, 0.1626], ["Ga", 1.0, 0.3333, 0.1626], ["N", 0.0, 0.5, 0.1759], ["N", 0.1667, 0.8333, 0.1759], ["N", 0.0, 0.0, 0.1759], ["N", 0.1667, 0.3333, 0.1759], ["N", 0.3333, 0.6667, 0.1759], ["N", 0.3333, 0.1667, 0.1759], ["N", 0.5, 0.5, 0.1759], ["N", 0.6667, 0.8333, 0.1759], ["N", 0.5, 0.0, 0.1759], ["N", 0.6667, 0.3333, 0.1759], ["N", 0.8333, 0.6667, 0.1759], ["N", 0.8333, 0.1667, 0.1759], ["Ga", 0.0, 0.5, 0.2168], ["Ga", 0.1667, 0.8333, 0.2168], ["Ga", 0.0, 0.0, 0.2168], ["Ga", 0.1667, 0.3333, 0.2168], ["Ga", 0.3333, 0.6667, 0.2168], ["Ga", 0.3333, 0.1667, 0.2168], ["Ga", 0.5, 0.5, 0.2168], ["Ga", 0.6667, 0.8333, 0.2168], ["Ga", 0.5, 0.0, 0.2168], ["Ga", 0.6667, 0.3333, 0.2168], ["Ga", 0.8333, 0.6667, 0.2168], ["Ga", 0.8333, 0.1667, 0.2168], ["N", 0.1667, 0.6667, 0.2301], ["N", 0.3333, 1.0, 0.2301], ["N", 0.1667, 0.1667, 0.2301], ["N", 0.3333, 0.5, 0.2301], ["N", 0.5, 0.8333, 0.2301], ["N", 0.5, 0.3333, 0.2301], ["N", 0.6667, 0.6667, 0.2301], ["N", 0.8333, 1.0, 0.2301], ["N", 0.6667, 0.1667, 0.2301], ["N", 0.8333, 0.5, 0.2301], ["N", 0.0, 0.8333, 0.2301], ["N", 1.0, 0.3333, 0.2301], ["H", 0.3333, 1.0, 0.2514], ["H", 0.1667, 0.1667, 0.2514], ["H", 0.3333, 0.5, 0.2514], ["H", 0.5, 0.8333, 0.2514], ["H", 0.6667, 0.6667, 0.2514], ["H", 0.6667, 0.1667, 0.2514], ["H", 0.8333, 0.5, 0.2514], ["H", 0.0, 0.8333, 0.2514], ["H", 1.0, 0.3333, 0.2514], ["Y", 0.9979, 0.0757, 0.7625], ["O", 0.511, 0.0119, 0.6243], ["O", 0.8161, 0.9263, 0.7941], ["Y", 0.4804, 0.8344, 0.7644], ["O", 0.0818, 0.2262, 0.7984], ["Y", 0.2664, 0.7192, 0.8231], ["Y", 0.5544, 0.4063, 0.769], ["O", 0.1046, 0.5103, 0.8051], ["Mg", 0.8346, 0.3294, 0.9472], ["O", 0.1803, 0.0795, 0.7371], ["O", 0.9826, 0.3245, 0.8569], ["O", 0.9871, 0.4854, 0.9635], ["Y", 0.1911, 0.4303, 0.8796], ["O", 0.1751, 0.8162, 0.96], ["Mg", 0.0114, 0.6772, 0.6399], ["O", 0.9936, 0.9814, 0.8481], ["Mg", 0.7405, 0.764, 0.7649], ["O", 0.6622, 0.3185, 0.9615], ["Y", 0.7517, 0.1924, 0.8817], ["O", 0.4325, 0.4372, 0.7367], ["Y", 0.5172, 0.6083, 0.704], ["O", 0.0184, 0.5014, 0.7073], ["O", 0.8521, 0.0791, 0.905], ["O", 0.6423, 0.3296, 0.6235], ["O", 0.1753, 0.8367, 0.6251], ["O", 0.3727, 0.6718, 0.9631], ["O", 0.5915, 0.7767, 0.9078], ["Y", 0.9101, 0.7954, 0.816], ["O", 0.4811, 0.7293, 0.8048], ["O", 0.514, 0.0037, 0.9612], ["O", 0.1935, 0.2781, 0.9075], ["O", 0.3964, 0.1832, 0.6852], ["O", 0.3592, 0.702, 0.6232], ["Y", 0.2739, 0.9834, 0.7661], ["Y", 0.812, 0.4993, 0.7037], ["Y", 0.2597, 0.2062, 0.8167], ["O", 0.4257, 0.1895, 0.7929], ["O", 0.0524, 0.1764, 0.6863], ["O", 0.5074, 0.4937, 0.9578], ["Mg", 0.3269, 0.3261, 0.9424], ["O", 0.7637, 0.2876, 0.6856], ["Y", 0.3428, 0.0126, 0.6472], ["O", 0.1008, 0.9715, 0.7931], ["O", 0.1177, 0.303, 0.7405], ["O", 0.9716, 0.9499, 0.6248], ["Y", 0.2217, 0.6841, 0.7128], ["Y", 0.0278, 0.1448, 0.6419], ["O", 0.2281, 0.987, 0.9083], ["Y", 0.4214, 0.8014, 0.8876], ["Y", 0.1809, 0.6287, 0.9466], ["Y", 0.8047, 0.3093, 0.6409], ["O", 0.2283, 0.6222, 0.9036], ["O", 0.1499, 0.8113, 0.7336], ["Mg", 0.7491, 0.9139, 0.7175], ["Mg", 0.5306, 0.6727, 0.9455], ["O", 0.2999, 0.6451, 0.7503], ["O", 0.3872, 0.4224, 0.7967], ["Y", 0.9539, 0.2742, 0.7114], ["Y", 0.6739, 0.4643, 0.9318], ["O", 0.4531, 0.964, 0.6801], ["Y", 0.2701, 0.2682, 0.711], ["Y", 0.5469, 0.1424, 0.7089], ["O", 0.3266, 0.1689, 0.9621], ["Y", 0.4796, 0.5609, 0.8332], ["Y", 0.9241, 0.4553, 0.8312], ["Y", 0.7828, 0.7533, 0.6498], ["O", 0.0247, 0.6917, 0.8357], ["O", 0.9934, 0.4967, 0.6264], ["Y", 0.5267, 0.853, 0.6524], ["O", 0.8844, 0.867, 0.7359], ["O", 0.7057, 0.2647, 0.8381], ["O", 0.3522, 0.6296, 0.8548], ["O", 0.6692, 0.8256, 0.6238], ["Y", 0.0497, 0.8919, 0.7104], ["O", 0.4561, 0.9946, 0.7423], ["Mg", 0.0226, 0.1803, 0.9382], ["O", 0.9654, 0.73, 0.6773], ["O", 0.171, 0.3414, 0.9604], ["Y", 0.2954, 0.5148, 0.6454], ["O", 0.6026, 0.7652, 0.7402], ["O", 0.8358, 0.6585, 0.9568], ["O", 0.3176, 0.3617, 0.8536], ["O", 0.3294, 0.1803, 0.6256], ["O", 0.7203, 0.0036, 0.8489], ["O", 0.4769, 0.5091, 0.6244], ["O", 0.1572, 0.3345, 0.6215], ["O", 0.4716, 0.3053, 0.9121], ["Y", 0.4763, 0.0861, 0.8298], ["O", 0.6625, 0.5455, 0.68], ["Y", 0.6783, 0.9871, 0.9385], ["Y", 0.2224, 0.4472, 0.7748], ["O", 0.851, 0.1591, 0.6242], ["O", 0.318, 0.1149, 0.8513], ["O", 0.8486, 0.1713, 0.9603], ["O", 0.3739, 0.9078, 0.7976], ["O", 0.6588, 0.3615, 0.7338], ["Y", 0.4245, 0.0977, 0.9332], ["Mg", 0.6616, 0.8579, 0.8215], ["Mg", 0.3214, 0.2346, 0.8846], ["O", 0.0022, 0.0148, 0.959], ["O", 0.7911, 0.3627, 0.9094], ["O", 0.334, 0.8794, 0.8553], ["O", 0.3629, 0.4209, 0.6776], ["O", 0.5545, 0.0292, 0.9022], ["O", 0.7025, 0.7296, 0.843], ["Y", 0.9332, 0.1266, 0.8327], ["O", 0.369, 0.6673, 0.6825], ["O", 0.6791, 0.8307, 0.9635], ["Y", 0.4989, 0.366, 0.6517], ["O", 0.8379, 0.6414, 0.6218], ["Y", 0.7945, 0.8725, 0.8823], ["Y", 0.0224, 0.8558, 0.9385], ["Y", 0.1412, 0.9031, 0.8692], ["O", 0.7325, 0.6122, 0.7864], ["O", 0.8253, 0.0928, 0.735], ["O", 0.9389, 0.8075, 0.8959], ["O", 0.6796, 0.8242, 0.6821]]}, "structure_after_r2scan": {"lattice_angstrom": [[9.567, 5.524, 0.0], [-9.567, 5.524, 0.0], [0.0, 0.0, 47.928]], "sites_fractional": [["Ga", 0.0004, 0.5005, 0.5866], ["Ga", 0.1687, 0.8355, 0.5865], ["Ga", 0.9925, 0.9855, 0.5861], ["Ga", 0.1648, 0.3345, 0.5832], ["Ga", 0.337, 0.6767, 0.585], ["Ga", 0.3299, 0.1707, 0.5867], ["Ga", 0.4968, 0.5053, 0.586], ["Ga", 0.6653, 0.8324, 0.5858], ["Ga", 0.5028, 0.0036, 0.5859], ["Ga", 0.659, 0.3346, 0.5848], ["Ga", 0.8314, 0.6608, 0.5845], ["Ga", 0.8344, 0.1626, 0.5848], ["N", 0.1652, 0.6674, 0.5727], ["N", 0.3344, 0.0043, 0.5731], ["N", 0.1593, 0.1612, 0.573], ["N", 0.3313, 0.5046, 0.5718], ["N", 0.5034, 0.839, 0.5714], ["N", 0.4945, 0.3365, 0.5722], ["N", 0.6661, 0.6661, 0.5721], ["N", 0.833, 0.9971, 0.572], ["N", 0.6692, 0.1701, 0.5727], ["N", 0.8319, 0.4949, 0.5718], ["N", 0.0001, 0.8281, 0.5717], ["N", 0.9972, 0.334, 0.5719], ["Ga", 0.1662, 0.6667, 0.5317], ["Ga", 0.3335, 0.0006, 0.5319], ["Ga", 0.1655, 0.1651, 0.5317], ["Ga", 0.3337, 0.5012, 0.5312], ["Ga", 0.5009, 0.8344, 0.5312], ["Ga", 0.499, 0.3339, 0.5314], ["Ga", 0.6665, 0.6666, 0.5314], ["Ga", 0.8334, 0.9994, 0.5313], ["Ga", 0.667, 0.1671, 0.5316], ["Ga", 0.8335, 0.4992, 0.5313], ["Ga", 0.0004, 0.8329, 0.5312], ["Ga", 0.9992, 0.334, 0.5312], ["N", 0.0, 0.5, 0.5179], ["N", 0.1667, 0.8333, 0.5179], ["N", 0.0, 0.0, 0.5179], ["N", 0.1667, 0.3333, 0.5179], ["N", 0.3333, 0.6667, 0.5179], ["N", 0.3333, 0.1667, 0.5179], ["N", 0.5, 0.5, 0.5179], ["N", 0.6667, 0.8333, 0.5179], ["N", 0.5, 0.0, 0.5179], ["N", 0.6667, 0.3333, 0.5179], ["N", 0.8333, 0.6667, 0.5179], ["N", 0.8333, 0.1667, 0.5179], ["Ga", 0.0, 0.5, 0.477], ["Ga", 0.1667, 0.8333, 0.477], ["Ga", 0.0, 0.0, 0.477], ["Ga", 0.1667, 0.3333, 0.477], ["Ga", 0.3333, 0.6667, 0.477], ["Ga", 0.3333, 0.1667, 0.477], ["Ga", 0.5, 0.5, 0.477], ["Ga", 0.6667, 0.8333, 0.477], ["Ga", 0.5, 0.0, 0.477], ["Ga", 0.6667, 0.3333, 0.477], ["Ga", 0.8333, 0.6667, 0.477], ["Ga", 0.8333, 0.1667, 0.477], ["N", 0.1667, 0.6667, 0.4637], ["N", 0.3333, 1.0, 0.4637], ["N", 0.1667, 0.1667, 0.4637], ["N", 0.3333, 0.5, 0.4637], ["N", 0.5, 0.8333, 0.4637], ["N", 0.5, 0.3333, 0.4637], ["N", 0.6667, 0.6667, 0.4637], ["N", 0.8333, 1.0, 0.4637], ["N", 0.6667, 0.1667, 0.4637], ["N", 0.8333, 0.5, 0.4637], ["N", 0.0, 0.8333, 0.4637], ["N", 1.0, 0.3333, 0.4637], ["Ga", 0.1667, 0.6667, 0.4228], ["Ga", 0.3333, 1.0, 0.4228], ["Ga", 0.1667, 0.1667, 0.4228], ["Ga", 0.3333, 0.5, 0.4228], ["Ga", 0.5, 0.8333, 0.4228], ["Ga", 0.5, 0.3333, 0.4228], ["Ga", 0.6667, 0.6667, 0.4228], ["Ga", 0.8333, 1.0, 0.4228], ["Ga", 0.6667, 0.1667, 0.4228], ["Ga", 0.8333, 0.5, 0.4228], ["Ga", 0.0, 0.8333, 0.4228], ["Ga", 1.0, 0.3333, 0.4228], ["N", 0.0, 0.5, 0.4095], ["N", 0.1667, 0.8333, 0.4095], ["N", 0.0, 0.0, 0.4095], ["N", 0.1667, 0.3333, 0.4095], ["N", 0.3333, 0.6667, 0.4095], ["N", 0.3333, 0.1667, 0.4095], ["N", 0.5, 0.5, 0.4095], ["N", 0.6667, 0.8333, 0.4095], ["N", 0.5, 0.0, 0.4095], ["N", 0.6667, 0.3333, 0.4095], ["N", 0.8333, 0.6667, 0.4095], ["N", 0.8333, 0.1667, 0.4095], ["Ga", 0.0, 0.5, 0.3687], ["Ga", 0.1667, 0.8333, 0.3687], ["Ga", 0.0, 0.0, 0.3687], ["Ga", 0.1667, 0.3333, 0.3687], ["Ga", 0.3333, 0.6667, 0.3687], ["Ga", 0.3333, 0.1667, 0.3687], ["Ga", 0.5, 0.5, 0.3687], ["Ga", 0.6667, 0.8333, 0.3687], ["Ga", 0.5, 0.0, 0.3687], ["Ga", 0.6667, 0.3333, 0.3687], ["Ga", 0.8333, 0.6667, 0.3687], ["Ga", 0.8333, 0.1667, 0.3687], ["N", 0.1667, 0.6667, 0.3553], ["N", 0.3333, 1.0, 0.3553], ["N", 0.1667, 0.1667, 0.3553], ["N", 0.3333, 0.5, 0.3553], ["N", 0.5, 0.8333, 0.3553], ["N", 0.5, 0.3333, 0.3553], ["N", 0.6667, 0.6667, 0.3553], ["N", 0.8333, 1.0, 0.3553], ["N", 0.6667, 0.1667, 0.3553], ["N", 0.8333, 0.5, 0.3553], ["N", 0.0, 0.8333, 0.3553], ["N", 1.0, 0.3333, 0.3553], ["H", 0.3333, 1.0, 0.334], ["H", 0.1667, 0.1667, 0.334], ["H", 0.3333, 0.5, 0.334], ["H", 0.5, 0.8333, 0.334], ["H", 0.6667, 0.6667, 0.334], ["H", 0.6667, 0.1667, 0.334], ["H", 0.8333, 0.5, 0.334], ["H", 0.0, 0.8333, 0.334], ["H", 1.0, 0.3333, 0.334], ["Ga", 0.9971, 0.496, 0.002], ["Ga", 0.17, 0.8332, 0.9999], ["Ga", 0.002, 0.0051, 0.9982], ["Ga", 0.1674, 0.3346, 0.9989], ["Ga", 0.3445, 0.668, 0.0016], ["Ga", 0.3304, 0.1655, 1.0], ["Ga", 0.5016, 0.4976, 0.9985], ["Ga", 0.6712, 0.8337, 0.0012], ["Ga", 0.5017, 0.9996, 0.9996], ["Ga", 0.6639, 0.33, 0.0008], ["Ga", 0.8332, 0.6641, 0.9966], ["Ga", 0.837, 0.1668, 0.0002], ["N", 0.1707, 0.6651, 0.0127], ["N", 0.3349, 0.9998, 0.0131], ["N", 0.1658, 0.1673, 0.0134], ["N", 0.3372, 0.4979, 0.0133], ["N", 0.5052, 0.8366, 0.0143], ["N", 0.4991, 0.3324, 0.0132], ["N", 0.6684, 0.6634, 0.0125], ["N", 0.8368, 0.0015, 0.0135], ["N", 0.6692, 0.166, 0.0134], ["N", 0.8314, 0.5002, 0.0133], ["N", 1.0, 0.8334, 0.0112], ["N", 0.0013, 0.3319, 0.014], ["Ga", 0.1675, 0.6667, 0.054], ["Ga", 0.3338, 0.0003, 0.0539], ["Ga", 0.1661, 0.1667, 0.0538], ["Ga", 0.3338, 0.4989, 0.0539], ["Ga", 0.5009, 0.8344, 0.0545], ["Ga", 0.4996, 0.3336, 0.0539], ["Ga", 0.6669, 0.6654, 0.0535], ["Ga", 0.8344, 0.0006, 0.0541], ["Ga", 0.6672, 0.1665, 0.054], ["Ga", 0.8326, 0.5007, 0.0539], ["Ga", 0.9992, 0.8333, 0.0529], ["Ga", 0.0005, 0.3326, 0.0543], ["N", 0.0, 0.5, 0.0675], ["N", 0.1667, 0.8333, 0.0675], ["N", 0.0, 0.0, 0.0675], ["N", 0.1667, 0.3333, 0.0675], ["N", 0.3333, 0.6667, 0.0675], ["N", 0.3333, 0.1667, 0.0675], ["N", 0.5, 0.5, 0.0675], ["N", 0.6667, 0.8333, 0.0675], ["N", 0.5, 0.0, 0.0675], ["N", 0.6667, 0.3333, 0.0675], ["N", 0.8333, 0.6667, 0.0675], ["N", 0.8333, 0.1667, 0.0675], ["Ga", 0.0, 0.5, 0.1084], ["Ga", 0.1667, 0.8333, 0.1084], ["Ga", 0.0, 0.0, 0.1084], ["Ga", 0.1667, 0.3333, 0.1084], ["Ga", 0.3333, 0.6667, 0.1084], ["Ga", 0.3333, 0.1667, 0.1084], ["Ga", 0.5, 0.5, 0.1084], ["Ga", 0.6667, 0.8333, 0.1084], ["Ga", 0.5, 0.0, 0.1084], ["Ga", 0.6667, 0.3333, 0.1084], ["Ga", 0.8333, 0.6667, 0.1084], ["Ga", 0.8333, 0.1667, 0.1084], ["N", 0.1667, 0.6667, 0.1217], ["N", 0.3333, 1.0, 0.1217], ["N", 0.1667, 0.1667, 0.1217], ["N", 0.3333, 0.5, 0.1217], ["N", 0.5, 0.8333, 0.1217], ["N", 0.5, 0.3333, 0.1217], ["N", 0.6667, 0.6667, 0.1217], ["N", 0.8333, 1.0, 0.1217], ["N", 0.6667, 0.1667, 0.1217], ["N", 0.8333, 0.5, 0.1217], ["N", 0.0, 0.8333, 0.1217], ["N", 1.0, 0.3333, 0.1217], ["Ga", 0.1667, 0.6667, 0.1626], ["Ga", 0.3333, 1.0, 0.1626], ["Ga", 0.1667, 0.1667, 0.1626], ["Ga", 0.3333, 0.5, 0.1626], ["Ga", 0.5, 0.8333, 0.1626], ["Ga", 0.5, 0.3333, 0.1626], ["Ga", 0.6667, 0.6667, 0.1626], ["Ga", 0.8333, 1.0, 0.1626], ["Ga", 0.6667, 0.1667, 0.1626], ["Ga", 0.8333, 0.5, 0.1626], ["Ga", 0.0, 0.8333, 0.1626], ["Ga", 1.0, 0.3333, 0.1626], ["N", 0.0, 0.5, 0.1759], ["N", 0.1667, 0.8333, 0.1759], ["N", 0.0, 0.0, 0.1759], ["N", 0.1667, 0.3333, 0.1759], ["N", 0.3333, 0.6667, 0.1759], ["N", 0.3333, 0.1667, 0.1759], ["N", 0.5, 0.5, 0.1759], ["N", 0.6667, 0.8333, 0.1759], ["N", 0.5, 0.0, 0.1759], ["N", 0.6667, 0.3333, 0.1759], ["N", 0.8333, 0.6667, 0.1759], ["N", 0.8333, 0.1667, 0.1759], ["Ga", 0.0, 0.5, 0.2168], ["Ga", 0.1667, 0.8333, 0.2168], ["Ga", 0.0, 0.0, 0.2168], ["Ga", 0.1667, 0.3333, 0.2168], ["Ga", 0.3333, 0.6667, 0.2168], ["Ga", 0.3333, 0.1667, 0.2168], ["Ga", 0.5, 0.5, 0.2168], ["Ga", 0.6667, 0.8333, 0.2168], ["Ga", 0.5, 0.0, 0.2168], ["Ga", 0.6667, 0.3333, 0.2168], ["Ga", 0.8333, 0.6667, 0.2168], ["Ga", 0.8333, 0.1667, 0.2168], ["N", 0.1667, 0.6667, 0.2301], ["N", 0.3333, 1.0, 0.2301], ["N", 0.1667, 0.1667, 0.2301], ["N", 0.3333, 0.5, 0.2301], ["N", 0.5, 0.8333, 0.2301], ["N", 0.5, 0.3333, 0.2301], ["N", 0.6667, 0.6667, 0.2301], ["N", 0.8333, 1.0, 0.2301], ["N", 0.6667, 0.1667, 0.2301], ["N", 0.8333, 0.5, 0.2301], ["N", 0.0, 0.8333, 0.2301], ["N", 1.0, 0.3333, 0.2301], ["H", 0.3333, 1.0, 0.2514], ["H", 0.1667, 0.1667, 0.2514], ["H", 0.3333, 0.5, 0.2514], ["H", 0.5, 0.8333, 0.2514], ["H", 0.6667, 0.6667, 0.2514], ["H", 0.6667, 0.1667, 0.2514], ["H", 0.8333, 0.5, 0.2514], ["H", 0.0, 0.8333, 0.2514], ["H", 1.0, 0.3333, 0.2514], ["Y", 0.9932, 0.0813, 0.7621], ["O", 0.51, 0.0147, 0.6244], ["O", 0.8105, 0.9327, 0.7935], ["Y", 0.4733, 0.8415, 0.7636], ["O", 0.0752, 0.2326, 0.7981], ["Y", 0.2628, 0.727, 0.8224], ["Y", 0.5469, 0.4127, 0.7686], ["O", 0.0991, 0.5169, 0.8054], ["Mg", 0.8328, 0.3315, 0.9476], ["O", 0.1748, 0.0857, 0.737], ["O", 0.9774, 0.3325, 0.857], ["O", 0.9885, 0.486, 0.9637], ["Y", 0.1881, 0.4384, 0.879], ["O", 0.1696, 0.8187, 0.9611], ["Mg", 0.01, 0.6803, 0.64], ["O", 0.9865, 0.9897, 0.8476], ["Mg", 0.7334, 0.7705, 0.7646], ["O", 0.6615, 0.3218, 0.962], ["Y", 0.7473, 0.1985, 0.8818], ["O", 0.4251, 0.4427, 0.7363], ["Y", 0.5119, 0.6125, 0.7034], ["O", 0.0117, 0.5034, 0.7085], ["O", 0.8472, 0.0842, 0.9044], ["O", 0.6407, 0.3327, 0.6238], ["O", 0.1736, 0.8401, 0.6253], ["O", 0.3655, 0.6714, 0.963], ["O", 0.584, 0.7809, 0.9075], ["Y", 0.9047, 0.8047, 0.8159], ["O", 0.4759, 0.7396, 0.8042], ["O", 0.5099, 0.0052, 0.9612], ["O", 0.1939, 0.2868, 0.9067], ["O", 0.3895, 0.1862, 0.6852], ["O", 0.3562, 0.7053, 0.6231], ["Y", 0.2694, 0.9916, 0.7657], ["Y", 0.8073, 0.5035, 0.7033], ["Y", 0.2537, 0.2132, 0.8164], ["O", 0.42, 0.1974, 0.7932], ["O", 0.0438, 0.1755, 0.6866], ["O", 0.5053, 0.4962, 0.9579], ["Mg", 0.3244, 0.3272, 0.9425], ["O", 0.7593, 0.2919, 0.6855], ["Y", 0.3414, 0.0164, 0.6468], ["O", 0.096, 0.9791, 0.7928], ["O", 0.1104, 0.3064, 0.7403], ["O", 0.9684, 0.9518, 0.6252], ["Y", 0.2132, 0.6876, 0.7122], ["Y", 0.0259, 0.1468, 0.642], ["O", 0.2248, 0.9642, 0.9091], ["Y", 0.4142, 0.8082, 0.8873], ["Y", 0.177, 0.6365, 0.9463], ["Y", 0.8033, 0.3124, 0.6407], ["O", 0.2245, 0.6259, 0.9033], ["O", 0.1487, 0.8206, 0.7332], ["Mg", 0.7447, 0.9187, 0.7172], ["Mg", 0.5241, 0.6741, 0.9453], ["O", 0.2903, 0.653, 0.7504], ["O", 0.3785, 0.4285, 0.796], ["Y", 0.9461, 0.2763, 0.7112], ["Y", 0.6706, 0.4665, 0.9328], ["O", 0.45, 0.9683, 0.6803], ["Y", 0.2634, 0.2733, 0.7106], ["Y", 0.5419, 0.1486, 0.7085], ["O", 0.325, 0.1698, 0.9621], ["Y", 0.4761, 0.5704, 0.8318], ["Y", 0.919, 0.4641, 0.8316], ["Y", 0.778, 0.7556, 0.6496], ["O", 0.0179, 0.6995, 0.8361], ["O", 0.9937, 0.4996, 0.6267], ["Y", 0.5228, 0.8561, 0.6522], ["O", 0.8797, 0.871, 0.7358], ["O", 0.7003, 0.2744, 0.8385], ["O", 0.348, 0.6378, 0.8542], ["O", 0.6652, 0.8271, 0.6238], ["Y", 0.046, 0.8986, 0.7099], ["O", 0.4547, 0.0074, 0.7427], ["Mg", 0.0194, 0.1817, 0.9388], ["O", 0.9638, 0.7304, 0.6781], ["O", 0.1687, 0.3367, 0.9609], ["Y", 0.2932, 0.518, 0.6448], ["O", 0.5956, 0.7707, 0.7398], ["O", 0.834, 0.6587, 0.9572], ["O", 0.3183, 0.3733, 0.8529], ["O", 0.3283, 0.1832, 0.6255], ["O", 0.7139, 0.0127, 0.8482], ["O", 0.4764, 0.5132, 0.6244], ["O", 0.1561, 0.3359, 0.6217], ["O", 0.4679, 0.3073, 0.9123], ["Y", 0.4709, 0.0936, 0.8297], ["O", 0.658, 0.5493, 0.6799], ["Y", 0.6735, 0.9895, 0.9383], ["Y", 0.2135, 0.4529, 0.7743], ["O", 0.8503, 0.1622, 0.6244], ["O", 0.3111, 0.1221, 0.8517], ["O", 0.8447, 0.1713, 0.9605], ["O", 0.3688, 0.9166, 0.7972], ["O", 0.6541, 0.3694, 0.7336], ["Y", 0.4199, 0.0972, 0.9329], ["Mg", 0.6566, 0.8672, 0.8208], ["Mg", 0.3271, 0.2532, 0.8834], ["O", 0.0002, 0.0147, 0.9592], ["O", 0.7882, 0.366, 0.91], ["O", 0.3304, 0.8875, 0.8544], ["O", 0.3585, 0.4245, 0.6773], ["O", 0.5519, 0.035, 0.902], ["O", 0.6974, 0.7389, 0.8425], ["Y", 0.9273, 0.1359, 0.8325], ["O", 0.3629, 0.6701, 0.6825], ["O", 0.6729, 0.8326, 0.9633], ["Y", 0.4949, 0.3684, 0.6515], ["O", 0.8369, 0.6446, 0.6222], ["Y", 0.7887, 0.8799, 0.8819], ["Y", 0.0178, 0.8552, 0.9386], ["Y", 0.1358, 0.9081, 0.8691], ["O", 0.7209, 0.6172, 0.7864], ["O", 0.8187, 0.097, 0.7353], ["O", 0.9341, 0.818, 0.8956], ["O", 0.6753, 0.8278, 0.6819]]}, "definitions": "The barrier for holes is the channel's valence edge less the insulator's, and that for electrons is the insulator's conduction edge less the channel's. By our own rule, the glass's valence edge passes over one filled level for every 20 anions, which in oxides usually puts it 0.2 to 0.7 eV under the highest, and with nitrogen can put it further. Its conduction edge passes over up to as many empty levels that are spread over fewer than ten atoms.", "run_times": ["r²SCAN and HSE06 on the channel's crystal (4 atoms): 11 s on 16 vCPUs (Intel Xeon).", "melt, quench and vibrations of the glass with PET-MAD, 6 runs (108 atoms): 1,664 to 1,764 s each on 4 vCPUs (AMD EPYC).", "r²SCAN relaxation of the glass in the DFT code, 6 runs (108 atoms): 193 to 602 s each on 16 vCPUs (AMD EPYC, Intel Xeon).", "levels of the glass in the DFT code, once with HSE06 and twice with dielectric-dependent PBE0, 6 runs (108 atoms): 225 to 496 s each on 16 vCPUs (AMD EPYC, Intel Xeon).", "melt and quench of the insulator on the channel with PET-MAD, 10 runs (285 atoms): 675 to 1,600 s each on 16 vCPUs (AMD EPYC, Intel Xeon).", "r²SCAN relaxation of the stack in the DFT code, 10 runs (375 atoms): 264 to 811 s each on 16 vCPUs (AMD EPYC, Intel Xeon)."]}